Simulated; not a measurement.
{"formula": "CaCuSi2", "space_group": "Cmcm", "property": "Bader charges", "method": {"name": "r²SCAN, with Bader's analysis of the density", "program": "our DFT code", "known_error": "In our tests on over 100 crystals, our DFT code's and VASP's mean charges of an element differed by 0.01 e in the median, and by about 0.3 e at most, in perchlorates, where our DFT code's match a calculation with all the electrons."}, "notes": ["Sites are numbered by element in the order of the structure's list, and are given only where an element's atoms differ by 0.05 e or more.", "A Bader charge is not an oxidation state: in a salt it's usually smaller, and in an alloy it also counts how the atoms share the space.", "Our own script averages the atoms' charges, and gives any maximum of the density on a bond between two like atoms of a non-metal or metalloid to those atoms.", "Electrons between the atoms, as in an electride, count as an atom's unless the density has a maximum there."], "values": {"mean_charges_e": {"Ca": 1.38, "Cu": -0.52, "Si": -0.43}, "charges_of_unlike_sites_e": {"Si1": -0.7, "Si2": -0.16}, "mean_basin_volumes_Å3": {"Ca": 13.1, "Cu": 15.7, "Si": 20.5}}, "structure": {"cell": {"a": 4.106, "b": 17.456, "c": 3.899}, "sites": [["Ca", "4c", 0, 0.1057, 0.25], ["Cu", "4c", 0, 0.3281, 0.25], ["Si", "4c", 0, 0.4623, 0.25], ["Si", "4c", 0, 0.7512, 0.25]], "relaxed_in": "r²SCAN", "starting_structure": "a calculated one from the Open Quantum Materials Database"}, "ground_state": {"method": "r²SCAN", "program": "our DFT code", "energy_above_hull_meV_per_atom": 39, "magnetic_order": "none"}, "run_times": {"this_property": ["Our DFT code, r²SCAN single point with Bader charges (8 atoms, 630 k-points): 27 s on 4 vCPUs (AMD EPYC)."]}}